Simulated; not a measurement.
{"formula": "YPt", "space_group": "Pnma", "property": "relaxed structure and ground state", "method": {"name": "r²SCAN", "program": "dft", "spin_orbit_shift_from": {"band gap": "r²SCAN+SOC", "formation energy": "r²SCAN+SOC"}, "in_general": "The crystal is relaxed with density functional theory in a plane-wave PAW code, using r²SCAN, a meta-GGA functional, with spin. DFT starts from a learned potential's guess (PET-MAD or PET-OMat) where that lies near the starting structure, and from the starting structure too where the guess goes far. A few collinear magnetic orders are tried wherever a moment survives, and the relaxation keeps the starting symmetry unless such an order lowers it. All this is at 0 K, for perfectly ordered crystals, without zero-point energy, spin–orbit coupling, a Hubbard U or long-range dispersion forces."}, "structure": {"cell": {"a": 7.079, "b": 4.489, "c": 5.555}, "sites": [["Y", "4c", 0.1823, 0.25, 0.1405], ["Pt", "4c", 0.0433, 0.25, 0.6535]], "relaxed_in": "r²SCAN", "starting_structure": "a calculated one from the Materials Project", "before_relaxation": {"space_group": "Pnma", "cell": {"a": 7.046, "b": 4.514, "c": 5.552}, "sites": [["Y", "4c", 0.182, 0.25, 0.1396], ["Pt", "4c", 0.0428, 0.25, 0.6529]]}}, "values": {"volume_Å3_per_atom": 22.06, "density_g_per_cm3": 10.69, "formation_energy_eV_per_atom": -1.352, "cohesive_energy_eV_per_atom": 6.25, "band_gap_eV": 0.0, "formation_energy_with_spin_orbit_eV_per_atom": -1.317, "band_gap_with_spin_orbit_eV": 0.0, "magnetic_order": "none"}, "notes_on_the_results": {"notes": ["Relaxed YPt: space group Pnma, 8 atoms in the primitive cell, 22.06 Å³ per atom, 10.69 g/cm³", "Neighbours: Y has 7 Pt at 2.88 to 3.03 Å and 8 Y (4 at 3.70, 2 at 3.74 and 2 at 3.76 Å). Pt has 7 Y at 2.88 to 3.03 Å and 2 Pt at 2.88 Å.", "Formation energy: −1.352 eV per atom, from hcp Y (space group P6_3/mmc, ferromagnetic in r²SCAN, unlike the real metal; the moments lower it by about 40 meV per atom) and fcc Pt (space group Fm-3m).", "Cohesive energy: 6.25 eV per atom, from free atoms. The elements' own are Y 4.12, Pt 5.68. The calculated values leave out spin–orbit coupling, which lowers the cohesive energy of this crystal by 0.32 eV per atom, to 5.93. That estimate combines the change in its formation energy with those in the elements' own cohesive energies.", "Magnetism: no moments. No lower state came from starting with parallel or opposed spins.", "Band gap (r²SCAN): none, so it is a metal. The density of states at the Fermi level, averaged over about 0.1 eV, is 0.57 per eV per atom.", "In r²SCAN it is a metal with spin–orbit coupling and without it. The coupling raises the density of states at the Fermi level by 0.02 per eV per atom, to 0.59.", "In r²SCAN the coupling raises the formation energy by 0.035 eV per atom, to −1.317."]}, "run_times": {"this_calculation": ["r²SCAN single point, 7 runs: from 5 s (8 atoms, 192 k-points, light settings) to 44 s (16 atoms, 96 k-points, spin-polarised, light settings) on 4 vCPUs, summing to 2.2 min.", "r²SCAN single point (8 atoms, 180 k-points, spin-polarised, light settings): 3 s on one H100 GPU.", "r²SCAN single point, 4 runs: from 6 s (8 atoms, 180 k-points, spin-polarised, light settings) to 17 s (16 atoms, 96 k-points, spin-polarised, light settings) on 16 vCPUs, summing to 39 s.", "r²SCAN relaxation (8 atoms, 224 k-points, 5 steps): 16 s on 4 vCPUs (Intel Xeon 6975P-C).", "r²SCAN single point with band energies (8 atoms, 240 k-points, bands at 240 k-points): 16 s on 16 vCPUs (Intel Xeon).", "r²SCAN single point with density of states (8 atoms, 96 k-points, 768-point k-mesh for the density of states): 26 s on 4 vCPUs (Intel Xeon Platinum 8375C).", "r²SCAN+SOC single point with density of states (8 atoms, 96 k-points, 768-point k-mesh for the density of states): 3 s on one H100 GPU.", "Together these used 26 vCPU-minutes and 6 s of an H100."]}}